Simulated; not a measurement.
{"formula": "Zr3MoRh2", "space_group": "P4/mmm", "property": "plasma frequency and Fermi velocity", "method": {"name": "r²SCAN", "program": "The DFT code and BoltzTraP2 26.3.1", "known_error": "In our tests on 28 metals, its plasma frequencies missed the measured ones by 13% in the median and were mostly too high, most of all in the magnets Fe and FeSn, at 1.7 and 2.6 times the measured."}, "notes": ["BoltzTraP2 interpolated the bands from 1155 irreducible k-points. The sums over the Fermi surface are at 300 K, without spin–orbit coupling. The plasma frequency is Drude's, unscreened. All electrons are taken to have one mean free path λ, which isn't calculated. Correlations that make electrons heavier are left out."], "caution": "The crystal's structure or ground state is in some doubt; see the notes after the results.", "structure": {"cell": {"a": 3.317, "c": 9.787}, "sites": [["Zr", "1a", 0, 0, 0], ["Zr", "2g", 0, 0, 0.3352], ["Mo", "1d", 0.5, 0.5, 0.5], ["Rh", "2h", 0.5, 0.5, 0.1577]], "relaxed_in": "r²SCAN", "starting_structure": "a calculated one from the Alexandria database"}, "values": {"plasma_frequency_eV": 4.29, "rms_fermi_velocity_1e5_m_per_s": 4.43, "resistivity_times_mean_free_path_1e-16_ohm_m2": 12.9, "lowest_plasma_frequency_eV": 3.81, "highest_plasma_frequency_eV": 4.5, "resistivity_times_mean_free_path_along_best_axis_1e-16_ohm_m2": 11.2, "resistivity_times_mean_free_path_along_worst_axis_1e-16_ohm_m2": 18.6}, "ground_state": {"method": "r²SCAN", "program": "dft", "energy_above_hull_meV_per_atom": 20, "magnetic_order": "none"}, "notes_on_the_results": {"notes": ["The plasma frequency is 4.50 eV in the ab plane and 3.81 along c, with a root mean square of 4.29. On their own k-mesh, these sums have 0.64 states per eV and atom at the Fermi level.", "The resistivity times λ is 11.2 × 10⁻¹⁶ Ω m² in the ab plane and 18.6 along c, with a harmonic mean of 12.9.", "The remaining notes are on the crystal's structure and ground state.", "Another structure of this formula, one built by analogy with a form of Hf₃MoRh₂, in space group P-3m1, lies 7 meV per atom below the crystal."]}, "run_times": {"this_property": ["r²SCAN single point with band energies, 5 runs (6 atoms, 392 k-points): from 12 s (bands at 84 k-points) to 27 s (bands at 320 k-points) on 4 vCPUs (AMD EPYC), summing to 1.8 min.", "r²SCAN single point with band energies, 2 runs (6 atoms, 392 k-points): 9 s (bands at 462 k-points) and 16 s (bands at 1,155 k-points) on 16 vCPUs (AMD EPYC).", "BoltzTraP2, band interpolation and Boltzmann transport, 4 runs (6 atoms, 6 bands): from 4 s (84 irreducible k-points) to 9 s (1,155 irreducible k-points) on 4 vCPUs (AMD EPYC), summing to 23 s.", "Together these used 15 vCPU-minutes."]}}